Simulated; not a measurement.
{"formula": "Ti6FeZn", "space_group": "I4/mmm", "property": "magnetic moments under pressure", "method": {"name": "r²SCAN, from cells of slightly less and more volume with the shape and atoms relaxed, at 0 K", "program": "dft", "known_error": "In our tests of r²SCAN on three strongly magnetic metals, the net moment's fall with pressure was within 12% of the measured one in two of them, but three times too small in YFe₂, and in 29 crystals whose d ln m/d ln V was 1 or more, another meta-GGA found no magnetic order in half, and typically differed by a factor of two in the rest."}, "notes": ["The remaining notes are on the crystal's structure and ground state.", "r²SCAN puts the magnetic metals Cr, Fe and Co too low in energy beside many of their compounds, so one that has been made can seem unstable, most of all where that element is among its competing phases.", "r²SCAN can give a metal moments that are too large, or that the real one lacks, and can choose the wrong order."], "caution": "The crystal's structure or ground state is in some doubt; see the notes after the results.", "structure": {"cell": {"a": 4.233, "c": 14.137}, "sites": [["Ti", "4e", 0, 0, 0.249], ["Ti", "8g", 0, 0.5, 0.1135], ["Fe", "2a", 0, 0, 0], ["Zn", "2b", 0, 0, 0.5]], "relaxed_in": "r²SCAN", "starting_structure": "a calculated one from the Alexandria database"}, "values": {"log_moment_slope_with_log_volume": 6.06, "hydrostatic_bulk_modulus_GPa": 103}, "ground_state": {"method": "r²SCAN", "program": "dft", "energy_above_hull_meV_per_atom": 71, "magnetic_order": "ferrimagnetic", "kind_of_order_is_decided_in_this_method": false}, "notes_on_the_results": {"notes": ["With 2% less and more volume (steps of 0.02 in ln V), and the shape and atoms relaxed, in the same magnetic order, the pressure changes by +2.14 and −1.97 GPa, which is a bulk modulus of 103 GPa. Each 1% of volume changes a by 0.21% and c by 0.58%.", "The integral of the spin density's size, which is 0.58 μB per atom, changes by −13.27% when squeezed and by +10.99% when stretched, so d ln m/d ln V is 6.06. The net moment changes by −0.117 and +0.019 μB per formula unit.", "The remaining notes are on the crystal's structure and ground state.", "The magnetic order is undecided, since the lowest states are too close to rank with confidence."]}, "run_times": {"this_property": ["r²SCAN relaxation in a fixed cell, 7 runs (8 atoms, 800 k-points, spin-polarised): from 18 s (1 step) to 33 s (3 steps) on 16 vCPUs (Intel Xeon), summing to 2.9 min."]}}